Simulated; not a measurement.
{"formula": "YAuAl2", "space_group": "Cmcm", "property": "orbital make-up of the electronic states", "method": {"name": "r²SCAN, with Löwdin's projections of the states", "program": "our DFT code", "known_error": "In our tests on 61 crystals, our DFT code and VASP agreed within 0.05 eV on a centre and 1 point on a share nine times in ten, but another choice of orbitals often changes a share by 10 to 60% of itself, and typically moves a centre by 0.1 eV, or by 0.3 for an early metal's d and 0.7 for a metal's p."}, "notes": ["Our DFT code projects the states on free atoms' orbitals, made orthogonal by Löwdin's method, and our own script averages over energy, so counts and shares are approximate.", "A shell's centre is the mean energy of the middle 80% of its filled states, over all its element's atoms, and its marks are the means around their 10% and 90% points. Its count includes its share of the bonds, so a formally empty shell has one too.", "Energies are from the Fermi level, and states are counted down to −12 eV, or −17 for Y 4d and Al 3p. A shell may have gaps between its marks, so its centre is a mean and needn't be a level. Weight in a distant band can pull a mark far out, and the centre too.", "Densities of states are of both spins, and are converged to about 5%, except beside narrow peaks and in dips. Those at the Fermi level are averaged over about 0.1 eV, so beside a steep edge they take in its tail.", "The rest of the states lies in shells that aren't named, such as most elements' outer s, or in no orbital, as between the atoms. Most metals' empty p shells aren't projected on, so their neighbours' counts and shares take in part of that weight.", "The d shell of Y is wide enough to take in part of the neighbours' states, so its weight in the filled states and at the Fermi level can be too high.", "These states are calculated without spin–orbit coupling, which would split Au 5d."], "values": {"filled_shells": {"Y 4d": {"electrons_per_atom": 2.3, "centre_eV": -2.78, "lower_mark_eV": -6.9, "upper_mark_eV": -0.6}, "Au 5d": {"electrons_per_atom": 9.5, "centre_eV": -6.11, "lower_mark_eV": -7.0, "upper_mark_eV": -4.8}, "Al 3p": {"electrons_per_atom": 2.4, "centre_eV": -3.52, "lower_mark_eV": -7.5, "upper_mark_eV": -1.1}}, "states_at_the_fermi_level_per_eV_per_atom": 0.26, "mean_states_per_eV_per_atom_in_ranges_from_the_fermi_level": {"−1.5 to 0 eV": 0.35, "−0.3 to 0 eV": 0.22, "0 to 0.3 eV": 0.42, "0 to 1.5 eV": 0.49}, "shares_at_the_fermi_level_percent": {"Y 4d": 48, "Al 3p": 32, "Au 5d": 6, "the rest": 14}, "states_at_the_fermi_level_per_eV_per_atom_of_its_element": {"Y 4d": 0.5, "Au 5d": 0.064, "Al 3p": 0.17}}, "structure": {"cell": {"a": 4.412, "b": 10.305, "c": 6.796}, "sites": [["Y", "4c", 0, 0.0777, 0.25], ["Au", "4c", 0, 0.7907, 0.25], ["Al", "8f", 0, 0.3707, 0.0529]], "relaxed_in": "r²SCAN", "starting_structure": "a calculated one from the Alexandria database"}, "ground_state": {"method": "r²SCAN", "program": "our DFT code", "energy_above_hull_meV_per_atom": 16, "magnetic_order": "none"}, "notes_on_the_results": {"notes": ["Within 1.5 eV of the Fermi level the density of states, per eV and atom and averaged over about 0.1 eV, is highest (0.67) at +0.50 eV. Within 1.5 eV of the Fermi level it is lowest (0.18) at −0.35 eV."]}, "run_times": {"this_property": ["Our DFT code, r²SCAN single point with density of states (8 atoms, 486 k-points, 2,560-point k-mesh for the density of states): 17 s on 16 vCPUs (AMD EPYC)."]}}